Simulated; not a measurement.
{"formula": "AlBO3", "space_group": "R-3c", "property": "spin–orbit splittings at the band edges", "method": {"name": "r²SCAN with spin–orbit coupling", "program": "dft", "known_error": "In our tests on 11 semiconductors with no atom heavier than tellurium, r²SCAN's split-off energies were typically 5% under the measured ones (in Carrier and Wei, arXiv:cond-mat/0403409), while its gaps are usually too narrow, and its spin splittings have had only one test against measurement (Sakano et al., arXiv:1205.3005)."}, "notes": ["The bands, and so the gap, were made self-consistent with spin–orbit coupling, with no atom moved.", "The crystal has an inversion, which with time reversal keeps every level twofold, so no band's spins are split.", "Coordinates of k are in the reciprocal axes of the conventional cell.", "The remaining notes are on the crystal's structure and ground state.", "The gap in r²SCAN is typically 20 to 30% too narrow, by our tests."], "structure": {"cell": {"a": 4.465, "c": 13.752}, "sites": [["Al", "6b", 0, 0, 0], ["B", "6a", 0, 0, 0.25], ["O", "18e", 0.3085, 0, 0.25]], "relaxed_in": "r²SCAN", "starting_structure": "a measured one from the Crystallography Open Database"}, "values": {"r²SCAN_gap_without_the_coupling_eV": 6.85, "r²SCAN_gap_with_the_coupling_eV": 6.84, "valence_top_at": "Γ", "conduction_bottom_at": "near k = (0, 0, 0.67)", "valence_spin_splitting_meV": 0, "valence_spin_splitting_coefficient_α_eV_Å": 0, "conduction_spin_splitting_meV": 0, "conduction_spin_splitting_coefficient_α_eV_Å": 0}, "ground_state": {"method": "r²SCAN", "program": "dft", "energy_above_hull_meV_per_atom": 1, "magnetic_order": "none"}, "notes_on_the_results": {"notes": ["Without the coupling, neither edge is a threefold level that lies clear of the other bands, so no split-off energy is given."]}, "run_times": {"this_property": ["r²SCAN+SOC single point with band energies (10 atoms, 100 k-points, with a search for the band edges): 9 s on 16 vCPUs (AMD EPYC)."]}}